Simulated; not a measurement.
{"formula": "NiRhCu3", "space_group": "Cc", "property": "electric field gradients and quadrupole couplings", "method": {"name": "r²SCAN", "program": "our DFT code", "known_error": "In our tests on 74 crystals, none a known magnet or with a U, 83 quadrupole couplings lay typically 10% from the measured ones, but small ones can be far off, and in four salts with nearly degenerate d orbitals Fe's Mössbauer splittings were mostly 1.6 to 3 times too large."}, "notes": ["The gradients are for atoms at rest. Vzz is the tensor's principal value of largest size. A coupling is the size of eQVzz/h, for the isotope's tabulated quadrupole moment Q (Stone, IAEA, INDC(NDS)-0833, 2021). A site's number counts its element's sites in the structure's order.", "The gradient at Ni is less sure than the known error says. In our repeats of gradients over 0.3 × 10²¹ V/m² that passed our other checks, our DFT code's and VASP's sizes differed by over a quarter at 17 of 48 sites of Ni and 12 of 44 of Ir, against 4% of all others.", "The gradients are those of the magnetic state, whose order, uneven filling of the orbitals or slight distortion can give a site a gradient or an asymmetry that the structure's symmetry forbids. Where it makes a site's atoms differ, the largest is given. An NQR line leaves out the hyperfine field of that order, which would split it."], "caution": "Some of these results are doubtful; see the notes after them.", "values": {"sites": {"Ni": {"Vzz_1e21_V_per_m2": -3.08, "asymmetry": 0.42, "isotope": "61Ni", "quadrupole_coupling_size_MHz": 12.1, "highest_NQR_line_MHz": 6.21}, "Rh": {"Vzz_1e21_V_per_m2": -5.0, "asymmetry": 0.18}, "Cu1": {"Vzz_1e21_V_per_m2": 1.05, "asymmetry": 0.65, "Vzz_axis": "at 56° to its shortest bond (to Cu)", "isotope": "63Cu", "quadrupole_coupling_size_MHz": 5.6, "highest_NQR_line_MHz": 2.99}, "Cu2": {"Vzz_1e21_V_per_m2": -0.68, "asymmetry": 0.84, "Vzz_axis": "at 67° to its shortest bond (to Cu)", "isotope": "63Cu", "quadrupole_coupling_size_MHz": 3.62, "highest_NQR_line_MHz": 2.01}, "Cu3": {"Vzz_1e21_V_per_m2": -0.52, "asymmetry": 0.68, "Vzz_axis": "along a", "isotope": "63Cu", "quadrupole_coupling_size_MHz": 2.77, "highest_NQR_line_MHz": 1.49}}}, "structure": {"cell": {"a": 11.437, "b": 4.431, "c": 4.865, "beta": 106.63}, "sites": [["Ni", "4a", 0, 0.084, 0], ["Rh", "4a", 0.0971, 0.4073, 0.6992], ["Cu", "4a", 0.2027, 0.0858, 0.396], ["Cu", "4a", 0.304, 0.4169, 0.101], ["Cu", "4a", 0.3964, 0.0872, 0.7954]], "relaxed_in": "r²SCAN", "starting_structure": "a calculated one from the Alexandria database"}, "ground_state": {"method": "r²SCAN", "program": "our DFT code", "energy_above_hull_meV_per_atom": 47, "magnetic_order": "ferromagnetic", "kind_of_order_is_decided_in_this_method": false}, "notes_on_the_results": {"notes": ["By Löwdin's projections, Cu1's d orbitals hold 9.76 electrons, and dxy + dx²−y² − (dxz + dyz)/2 − dz² is 0.00, with z along the axis of Vzz; Cu2's d orbitals hold 9.78 electrons, and dxy + dx²−y² − (dxz + dyz)/2 − dz² is +0.02, with z along the axis of Vzz; Cu3's d orbitals hold 9.77 electrons, and dxy + dx²−y² − (dxz + dyz)/2 − dz² is +0.01, with z along the axis of Vzz. These counts move charge from anions to cations, so they compare only between sites with like neighbours, and to about 0.03 electron. A positive imbalance makes Vzz more positive, but uneven p orbitals, which aren't counted, often outweigh it.", "At Ni and Rh, a coarser mesh of k-points may change the gradient by up to a quarter, or by 0.04 × 10²¹ V/m² where it is small.", "Where the asymmetry is near 1, Vzz's sign and axis say little.", "The remaining notes are on the crystal's structure and ground state.", "The magnetic order is undecided, since the lowest states are too close to rank with confidence. DFT often gives a metal weak moments that the real one lacks, so this one's may not be real."]}, "run_times": {"this_property": ["Our DFT code, r²SCAN single point with electric field gradients, 2 runs (10 atoms, spin-polarised): 3.5 min (1,625 k-points) and 7.2 min (3,360 k-points) on 16 vCPUs (AMD EPYC).", "Our DFT code, r²SCAN single point (10 atoms, 800 k-points, spin-polarised): 2.6 min on 16 vCPUs (AMD EPYC).", "Together these used 3.5 vCPU-hours."]}}